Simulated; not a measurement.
{"formula": "Sr3GeO", "space_group": "Pnma", "property": "relaxed structure and formation energy", "method": {"name": "r²SCAN+rVV10", "program": "dft", "known_error": "On compounds with a large volume per atom in our tests, it missed measured formation enthalpies by 0.06 eV per atom and volumes by 1.7% on average."}, "notes": ["A learned potential took the relaxation's first steps, and DFT finished it. No distortion of lower symmetry was looked for, except any that an order of spins or orbitals brings, so the crystal may be unstable against one.", "The hull is built from a list of measured and predicted phases of these elements, in the same method. Most of those were relaxed by a learned potential and then loosely by DFT, which in a few left the potential's cell as it was.", "A label such as Sr1 counts that element's sites, in the structure's order."], "caution": "Some of these results are doubtful; see the notes after them.", "structure": {"cell": {"a": 7.109, "b": 10.06, "c": 7.109}, "sites": [["Sr", "4c", 0.0073, 0.25, 0.0575], ["Sr", "8d", 0.2234, 0.0297, 0.7231], ["Ge", "4c", 0.4805, 0.25, -0.0046], ["O", "4a", 0, 0, 0]], "relaxed_in": "r²SCAN+rVV10", "before_relaxation": {"source": "a measured one from the Crystallography Open Database", "space_group": "Pnma", "cell": {"a": 7.133, "b": 10.097, "c": 7.145}, "sites": [["Sr", "4c", 0.0054, 0.25, 0.057], ["Sr", "8d", 0.2258, 0.0285, 0.7276], ["Ge", "4c", 0.4878, 0.25, 0.009], ["O", "4a", 0, 0, 0]]}}, "values": {"formation_energy_eV_per_atom": -1.638, "energy_above_hull_meV_per_atom": 0, "cohesive_energy_eV_per_atom": 4.19, "band_gap_eV": 0.54, "gap_is_direct": true, "least_direct_gap_eV": 0.54, "density_g_per_cm3": 4.59, "volume_Å3_per_atom": 25.42, "magnetic_order": "none", "dimensions_of_bonding": 3, "is_polar": false, "nearest_neighbours_Å": {"Sr–O": 2.54, "Sr–Ge": 3.18}, "neighbours": {"Sr1": "2 O at 2.55 Å (161° apart), 4 Ge at 3.18 to 3.94 Å and 8 Sr (2 at 3.59, 4 at 3.60 and 2 at 3.61 Å)", "Sr2": "2 O at 2.54 and 2.55 Å (162° apart) and 3 Ge (1 at 3.21, 1 at 3.46 and 1 at 3.56 Å) [1 more Ge at 4.04 Å]", "Ge": "12 Sr at 3.18 to 4.04 Å", "O": "6 Sr (2 at 2.54 and 4 at 2.55 Å) [OSr₆ octahedron]"}, "shortest_distances_of_other_pairs_Å": {"Sr–Sr": 3.57}, "lowest_mixture_of_other_formulas": [{"formula": "Sr2Ge", "space_group": "Pnma", "share_of_atoms": 0.6, "formation_energy_eV_per_atom": -0.665, "structure_is_from": "the Materials Project"}, {"formula": "SrO", "space_group": "Fm-3m", "share_of_atoms": 0.4, "formation_energy_eV_per_atom": -3.043, "structure_is_from": "the Materials Project"}], "energy_above_that_mixture_meV_per_atom": -22}, "measured": ["Measured at an unlisted temperature: a = 7.133 Å, b = 10.097 Å and c = 7.145 Å (Velden and Jansen, Zeitschrift für anorganische und allgemeine Chemie 630, 234, 2004; COD 1535973). The relaxed volume is 1.2% smaller. In the measured cell, the relaxed fractional coordinates put every atom within 0.11 Å of its measured place.", "Measured: volume 25.73 Å³/atom (diffraction)."], "notes_on_the_results": {"notes": ["With a gap as narrow as this crystal's, r²SCAN+rVV10 can put the wrong valley lowest, as it does in Ge.", "The formation energy is relative to fcc Sr (ferromagnetic in r²SCAN+rVV10, unlike the real metal; the moments lower it by about 8 meV per atom), diamond Ge and O₂ molecules.", "Another structure of this formula, one built by analogy in space group Imma, lies 2 meV per atom above the crystal, which counts as a tie, and has nearly the same volume.", "The relaxed crystal is itself among the listed phases, one from the Materials Project, and the Materials Project or the COD lists a sample in its space group.", "No moments survive from a start with parallel spins.", "The band gap is direct, at Γ.", "At its size, the gap in r²SCAN+rVV10 is typically 20 to 40% too narrow, by our tests, and can be under half the real one."]}, "run_times": {"relaxation_and_ground_state": ["r²SCAN+rVV10 single point (20 atoms, 24 k-points, spin-polarised): 88 s on 4 vCPUs (AMD EPYC).", "r²SCAN+rVV10 single point (20 atoms, 72 k-points): 11 s on 16 vCPUs (AMD EPYC).", "r²SCAN+rVV10 relaxation (20 atoms, 36 k-points, 6 steps): 54 s on 16 vCPUs (AMD EPYC).", "r²SCAN+rVV10 single point with band energies, 2 runs (20 atoms, 54 k-points): 8 s (bands at 5 k-points) and 20 s (bands at 74 k-points) on 16 vCPUs (AMD EPYC).", "Together these used 31 vCPU-minutes."]}}